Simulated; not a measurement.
{"material": "amorphous Al₅₉Li₃₄Si₇ oxide", "family": "silicate glasses and oxynitrides", "design": {"base": "Al", "second": "Si", "second_percent": 7, "third": "Li", "third_percent": 34, "fourth": null, "fourth_percent": 0, "nitrogen": 0}, "nominal_atomic_percent": {"Al": 26.88, "Li": 15.49, "O": 54.44, "Si": 3.19}, "method": "One cell of this glass, which learned potentials quenched from the melt and DFT then relaxed. One cell's values scatter about the glass's. Springs kept the hot anions from pairing. So fast a quench leaves more disorder than a real glass has, and the composition may really crystallise or unmix. VASP then calculated the cells in r²SCAN+rVV10 at one k-point, without spin. A cell counts as relaxed if no force is over 0.15 eV/Å. A learned potential proposes how the ions follow a strain or a field, and directions in which it slides are pinned. That can leave one cell's modulus a fifth too high. The moduli are Voigt's averages, an upper bound. Neighbours are counted within 1.32 times the cation's usual distance to its three nearest anions, and their means are over the cations. The mean bond length averages each kind of bond's median. The formation energy is from the elements' crystals and molecules, whose runs had their own cutoff and k-meshes, with no correction. The electrons' responses are plain r²SCAN's. The spectrum is of independent electrons on a finer mesh, with the empty bands raised by HSE06's shift. Tauc's line is fitted where α is 30,000 to 200,000 per cm, and no gap is given where it ends well below the cells' lowest transitions. The index is at 633 nm, from ε∞ in a finite field, with that spectrum's dispersion.", "check_against_measurements": {"summary": "Against measurements on dense films and bulk glasses of oxides and oxynitrides, this method's mean error, and its root-mean-square error in a change, were: density 1% low and 5% (45 cases); Young's modulus 18% low and 21% (29 cases); index 1% high and 3% (34 cases); dielectric constant κ 3% low and 37% (76 cases); Tauc gap 13% low and 23% (31 cases, and 1 with no value). Over amorphous materials of all sorts, they were 1% high and 2% for 50 bond lengths, and 1% high and 13% for 53 coordination numbers. No formation energy or thermal conductivity was compared.", "properties": {"density": {"bar": "met", "least_change_taken_as_resolved": "12%"}, "Young's modulus": {"bar": "missed, with an error in a change of 21% (23% among films), against a bar of 11% and 64% for predicting no change", "least_change_taken_as_resolved": "26%"}, "refractive index": {"bar": "missed, with an error in a change of 4.1% among films, against a bar of 3.5% and 19% for predicting no change", "least_change_taken_as_resolved": "7%"}, "dielectric constant κ": {"bar": "missed, with an error in a change of 37% (45% among films), against a bar of 15% and 90% for predicting no change", "least_change_taken_as_resolved": "45%"}, "Tauc gap": {"bar": "missed, with an error in a change of 23%, against a bar of 9% and 39% for predicting no change", "least_change_taken_as_resolved": "26%"}, "mean bond length": {"bar": "missed, with an error in a change of 2.7% among films, against a bar of 2% and 22% for predicting no change", "least_change_taken_as_resolved": "4%"}, "mean coordination number": {"bar": "missed, with an error in a change of 13% (15% among films), against a bar of 10% and 69% for predicting no change", "least_change_taken_as_resolved": "17%"}}}, "atoms_in_the_cell": {"Al": 27, "Li": 15, "O": 54, "Si": 3}, "density_g_per_cm3": 2.646, "youngs_modulus_gpa": 119.737, "mean_coordination": 4.133, "mean_bond_length_angstrom": 1.847, "formation_energy_ev_per_atom": -2.988, "static_dielectric_constant": 7.932, "refractive_index": 1.61, "tauc_gap_ev": 5.42, "bulk_modulus_gpa": 88.942, "shear_modulus_gpa": 46.932, "electronic_dielectric_constant": 2.553, "hse06_gap_between_levels_at_gamma_ev": 5.112, "failures": [], "structure_from_the_learned_potential": {"cubic_cell_side_angstrom": 10.384, "positions_angstrom": {"Al": [[10.057, 1.077, 7.259], [7.453, 8.304, 4.895], [2.012, 2.926, 3.551], [8.726, 5.565, 3.985], [10.381, 8.984, 5.594], [5.6, 10.339, 9.224], [7.581, 2.04, 7.959], [7.024, 5.194, 1.551], [2.751, 7.842, 9.014], [8.59, 7.377, 0.186], [8.065, 9.19, 7.792], [6.687, 0.74, 3.671], [0.351, 7.364, 2.782], [9.199, 4.201, 6.832], [4.146, 0.885, 1.743], [8.862, 4.134, 9.998], [9.146, 2.838, 2.387], [5.653, 2.697, 10.333], [1.586, 0.554, 1.785], [2.895, 0.587, 9.243], [5.73, 7.452, 10.025], [1.238, 5.116, 8.368], [4.774, 3.707, 2.906], [0.472, 2.277, 10.024], [4.996, 9.617, 6.539], [9.295, 9.53, 2.704], [3.257, 8.026, 1.538]], "Li": [[3.089, 4.416, 5.456], [6.313, 4.81, 8.816], [1.461, 2.935, 6.838], [7.479, 3.29, 4.559], [2.328, 0.684, 5.579], [5.463, 7.084, 7.102], [4.437, 9.105, 3.927], [0.889, 6.108, 5.507], [5.938, 8.842, 1.891], [5.705, 6.689, 3.565], [10.316, 7.252, 8.008], [0.19, 9.682, 9.644], [3.128, 6.167, 3.33], [0.869, 5.956, 0.439], [0.15, 2.091, 4.899]], "O": [[9.392, 2.744, 0.624], [3.602, 7.642, 7.47], [6.129, 9.126, 0.007], [0.429, 0.225, 5.957], [2.009, 2.564, 5.225], [0.536, 3.944, 9.458], [4.71, 3.573, 9.104], [4.963, 2.582, 1.573], [3.171, 4.226, 3.356], [4.345, 2.931, 6.55], [6.985, 6.856, 0.865], [8.398, 0.542, 7.47], [2.733, 1.507, 2.775], [5.666, 5.119, 2.589], [5.825, 8.324, 5.5], [0.32, 2.916, 3.132], [8.294, 3.679, 8.343], [0.015, 5.434, 7.157], [8.966, 8.396, 9.111], [0.026, 1.034, 8.92], [2.876, 9.735, 1.666], [4.24, 0.076, 7.977], [1.786, 7.073, 1.868], [3.926, 7.522, 10.321], [6.583, 1.535, 9.298], [4.47, 7.716, 2.708], [9.278, 5.784, 0.016], [5.624, 0.627, 5.411], [1.845, 1.444, 0.297], [7.618, 6.901, 3.923], [7.789, 9.648, 3.689], [5.399, 0.115, 2.706], [6.99, 4.025, 0.194], [10.265, 0.321, 1.927], [7.972, 1.88, 3.307], [9.433, 8.059, 1.647], [8.364, 4.518, 2.565], [8.72, 8.543, 6.197], [3.359, 9.283, 5.545], [2.653, 4.483, 7.549], [2.546, 2.062, 8.259], [6.896, 2.605, 6.466], [0.075, 8.785, 3.855], [6.352, 9.381, 7.797], [1.136, 7.949, 6.409], [10.375, 6.074, 3.854], [2.031, 9.411, 9.249], [4.374, 0.84, 10.323], [6.173, 6.559, 8.642], [5.583, 2.829, 4.236], [10.002, 2.675, 6.61], [8.385, 4.643, 5.393], [2.846, 6.508, 5.163], [1.473, 6.642, 9.151]], "Si": [[5.527, 2.237, 5.736], [2.767, 7.829, 6.07], [3.611, 3.237, 7.982]]}}, "structure_relaxed_by_dft": {"cubic_cell_side_angstrom": 10.377, "positions_angstrom": {"Al": [[10.05, 1.069, 7.254], [7.448, 8.297, 4.891], [2.014, 2.921, 3.555], [8.721, 5.563, 3.981], [0.0, 8.969, 5.588], [5.589, 10.337, 9.21], [7.585, 2.036, 7.961], [7.023, 5.192, 1.554], [2.741, 7.84, 9.006], [8.576, 7.376, 0.186], [8.052, 9.181, 7.788], [6.68, 0.738, 3.677], [0.345, 7.359, 2.773], [9.179, 4.198, 6.827], [4.146, 0.878, 1.736], [8.864, 4.134, 9.992], [9.141, 2.836, 2.387], [5.658, 2.696, 10.331], [1.587, 0.555, 1.787], [2.892, 0.594, 9.234], [5.722, 7.442, 10.019], [1.231, 5.117, 8.369], [4.771, 3.7, 2.904], [0.47, 2.274, 10.024], [4.992, 9.613, 6.528], [9.288, 9.53, 2.705], [3.256, 8.024, 1.527]], "Li": [[3.101, 4.444, 5.456], [6.326, 4.794, 8.802], [1.448, 2.949, 6.844], [7.465, 3.299, 4.539], [2.342, 0.682, 5.583], [5.465, 7.085, 7.099], [4.428, 9.107, 3.906], [0.889, 6.091, 5.503], [5.966, 8.824, 1.889], [5.702, 6.683, 3.583], [10.288, 7.241, 7.993], [0.182, 9.686, 9.67], [3.135, 6.159, 3.308], [0.861, 5.959, 0.44], [0.149, 2.071, 4.895]], "O": [[9.385, 2.742, 0.628], [3.603, 7.643, 7.467], [6.114, 9.12, 10.374], [0.438, 0.213, 5.963], [2.016, 2.561, 5.23], [0.523, 3.941, 9.452], [4.714, 3.579, 9.108], [4.965, 2.575, 1.572], [3.17, 4.221, 3.354], [4.35, 2.948, 6.553], [6.972, 6.857, 0.871], [8.39, 0.533, 7.46], [2.739, 1.507, 2.772], [5.672, 5.109, 2.6], [5.818, 8.319, 5.491], [0.32, 2.907, 3.139], [8.287, 3.68, 8.341], [0.01, 5.422, 7.152], [8.954, 8.392, 9.106], [0.016, 1.038, 8.917], [2.88, 9.732, 1.662], [4.232, 0.09, 7.959], [1.786, 7.074, 1.863], [3.918, 7.504, 10.306], [6.582, 1.531, 9.296], [4.469, 7.704, 2.694], [9.267, 5.784, 0.026], [5.62, 0.624, 5.401], [1.846, 1.444, 0.298], [7.621, 6.903, 3.909], [7.789, 9.645, 3.7], [5.403, 0.112, 2.699], [6.989, 4.021, 0.199], [10.259, 0.321, 1.919], [7.965, 1.877, 3.302], [9.423, 8.06, 1.642], [8.363, 4.512, 2.565], [8.716, 8.532, 6.193], [3.355, 9.278, 5.536], [2.653, 4.495, 7.555], [2.544, 2.071, 8.261], [6.897, 2.593, 6.465], [0.075, 8.778, 3.851], [6.34, 9.378, 7.784], [1.136, 7.927, 6.397], [10.371, 6.071, 3.85], [2.033, 9.411, 9.246], [4.37, 0.841, 10.31], [6.194, 6.555, 8.64], [5.575, 2.824, 4.236], [9.975, 2.666, 6.601], [8.366, 4.647, 5.39], [2.863, 6.495, 5.158], [1.464, 6.644, 9.144]], "Si": [[5.522, 2.236, 5.738], [2.77, 7.822, 6.063], [3.612, 3.247, 7.987]]}}, "run_times": ["melt and quench on the learned potential PET-MAD-S 1.6 (with VASP's single points, to correct its pressure), 6 runs (98 to 101 atoms): 4,199 to 7,770 s each on 4 vCPUs (AMD EPYC).", "r²SCAN+rVV10 relaxation in VASP, 6 runs (98 to 101 atoms): 172 to 438 s each on 16 vCPUs (AMD EPYC, Intel Xeon).", "r²SCAN response to a field in VASP, 4 runs (98 to 99 atoms): 347 to 918 s each on 16 vCPUs (AMD EPYC, Intel Xeon).", "r²SCAN+rVV10 force constants in VASP, 4 runs (98 to 99 atoms): 455 to 827 s each on 16 vCPUs (AMD EPYC).", "r²SCAN+rVV10 elastic constants in VASP, 6 runs (98 to 101 atoms): 739 to 872 s each on 16 vCPUs (AMD EPYC, Intel Xeon).", "HSE06 levels in VASP, 4 runs (98 to 99 atoms): 92 to 183 s each on 16 vCPUs (AMD EPYC, Intel Xeon).", "r²SCAN optical spectrum in VASP, 4 runs (98 to 99 atoms): 308 to 468 s each on 16 vCPUs (AMD EPYC, Intel Xeon)."]}